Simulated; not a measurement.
{"subject": "Diffusion of one Ta adatom on Cu(100) under 1.5% of biaxial tension", "series": ["Adatoms on Cu(100) under 1.5% of biaxial tension, in which the adatom changes", "Ta adatoms on Cu(100), under strain, in which the biaxial strain changes"], "substrate": "The cell has Cu₈₀ and one adatom, in 10.22 × 10.22 Å at 90°, and is 22.6 Å high. It was cut from the fcc crystal (a = 3.561 Å in r²SCAN+rVV10), with close-packed rows along x, and its lowest 32 atoms are held. The clean slab was relaxed in each semilocal method, also from one random shake, which found nothing lower by over 0.02 eV. No other reconstruction was tried, whatever the real face does.", "method": {"r²SCAN+rVV10": "Plane-wave PAW in the DFT code, with a cutoff of 450 eV (the middle of a smooth one), 3 × 3 k-points centred on Γ, Gaussian smearing of 0.15 eV extrapolated to zero, and a dipole correction. Spin is collinear, with a free moment. Each site and saddle is converged to 0.03 eV/Å on DFT's own forces, and each saddle's DFT curvature along its path is negative or nearly zero, unless a doubt says otherwise. Forces had an SCF tolerance of 1e-6 eV an atom, which is looser than the default. Each energy had the default, and the program's search for lower electronic states.", "PBEsol": "Converged in the same way at its own lattice constant (+0.1%), with a cutoff of 420 eV. Its points began at r²SCAN+rVV10's, and it had no search of its own for other sites or paths.", "RPBE": "Converged in the same way at its own lattice constant (+3.2%), with a cutoff of 420 eV. Its points began at r²SCAN+rVV10's, and it had no search of its own for other sites or paths.", "search": "The learned potential PET-MAD-S v1.6.0, corrected to this case's 16 r²SCAN+rVV10 points, proposed the structures. From 5 unlike places it found 2 sites and traced 1 path between sites, and 2 exchanges with one surface atom, of which DFT followed the lowest if it came within about 0.6 eV of the hops. Every energy here is DFT's, but which sites a saddle joins, and the stability of each point in other directions, rest on that corrected potential.", "left_out": "The energies have no zero-point or thermal part, and no spin–orbit coupling. The cell is neutral, and the surface has no defects but those named."}, "known_errors": ["No measurement on a strained, capped, alloyed or partly covered metal was compared. Against 87 measured barriers on flat faces, mostly of metals, r²SCAN+rVV10's median error is 26% (0.08 eV), more often too high than too low, which misses our mark of 20%. Between cases that share an adatom or a substrate and differ by over 0.1 eV, it has the right order in 169 of 186 pairs, with a mean error of 47% of the mean difference. The measurements have errors too, and those of different laboratories sometimes differ severalfold. On the 67 that all three have, the median errors are 25% in r²SCAN+rVV10, 26% in PBEsol and 19% in RPBE.", "Against 26 measured adsorption energies of metal atoms, nearly all on metals, r²SCAN+rVV10's median error is 26% (0.53 eV; always guessing the measured median gives 15%), and it binds too strongly in 21. That misses our mark of 10%.", "A harder search from other starts, begun on another potential, was made for 24 random cases of this sort. It changed none of 31 barriers by over 0.03 eV, and 2 more had a value in only one of the searches. Rearranged structures are only met by chance, and it met one over 0.1 eV below the usual search's lowest in 1 of those cases. In one its lowest site was 1.6 eV (20%) higher.", "In 15 random cases on flat metals, two more layers with a finer k-mesh and more vacuum changed barriers by a mean of 0.01 eV (2% of their mean size) and at most 0.03 eV, and adsorption energies by a mean of 0.04 eV (1% or less of their mean size) and at most 0.14 eV. In 1 case the larger cell gave no barrier. In one more the two cells' lowest sites were unlike structures, 2.8 eV apart.", "In 11 random cases on flat metals, a wider cell changed barriers by a mean of 0.01 eV (3% of their mean size) and at most 0.07 eV, and adsorption energies by a mean of 0.04 eV (1% of their mean size) and at most 0.11 eV. In one more the two cells' lowest sites were unlike structures, 1.1 eV apart."], "meanings": "An adsorption energy is from the clean slab and the free atom, and is negative where the atom binds. A barrier for hopping is the highest saddle on the lowest route that was found from the adatom's lowest site to a copy of it, less that site's energy. A structure counts as rearranged, and not as a site, if an atom of the slab has left its place, or if the adatom lies over 2 Å below where it would touch the slab from above (by covalent radii). In an exchange the adatom takes a surface atom's place, and that atom becomes the adatom. Its barrier also counts from the lowest site.", "energies_eV": {"barrier for hopping, in the easiest direction": {"r²SCAN+rVV10": 0.721, "PBEsol": 0.81, "RPBE": 0.695}, "barrier for exchange with a surface atom": {"r²SCAN+rVV10": 0.402, "PBEsol": 0.357, "RPBE": 0.243}, "adsorption energy": {"r²SCAN+rVV10": -4.633, "PBEsol": -5.305, "RPBE": -3.854}, "energy after an exchange, from the adatom's lowest site": {"r²SCAN+rVV10": -1.506}}, "agreement_between_methods": ["The barrier for hopping spans 0.115 eV among these 3 methods, or 15% of their mean size.", "The adsorption energy spans 1.451 eV among these 3 methods, or 32% of their mean size.", "Of the easiest hop and exchange, exchange is lower in r²SCAN+rVV10, PBEsol and RPBE.", "They agree on the sign of each energy that more than one of them gives."], "rates_per_second": {"about": "At 25, 100, 250 and 400 °C, for crossing one copy of that saddle from the site that its barrier counts from, by transition-state theory with no tunnelling or recrossing. Every method takes r²SCAN+rVV10's prefactors, which treat the adatom alone, on a held slab, as a quantum harmonic oscillator. The prefactors haven't been checked against measurements, and an error of 0.1 eV in a barrier changes a rate 49-fold at 25 °C and 5.6-fold at 400 °C.", "hopping, in the easiest direction": {"prefactor": "2.2e12, 2.2e12, 2.2e12, 2.2e12 (from vibrations of 2.9, 2.9 and 3.5 THz at the site, and 3.4 and 3.9 THz across the saddle)", "r²SCAN+rVV10": "1.4e0, 4.1e2, 2.5e5, 8.9e6", "PBEsol": "4.5e-2, 2.6e1, 3.5e4, 1.9e6", "RPBE": "4.0e0, 9.1e2, 4.5e5, 1.4e7", "fastest_over_slowest": "88, 36, 13, 7.3"}, "exchange with a surface atom": {"prefactor": "2.2e12, 2.2e12, 2.2e12, 2.2e12 (assumed to be that for hopping in the easiest direction, so these rates may be tenfold off or more)", "r²SCAN+rVV10": "3.6e5, 8.3e6, 3.0e8, 2.2e9", "PBEsol": "2.1e6, 3.3e7, 8.1e8, 4.7e9", "RPBE": "1.7e8, 1.2e9, 1.0e10, 3.4e10", "fastest_over_slowest": "4.9e2, 1.4e2, 34, 16"}}, "routes_in_r²SCAN+rVV10": {"barrier for hopping, in the easiest direction": "Routes of this height span the whole plane. On the corrected potential one of them has 1 move, of 2.6 Å, and advances by (0.0, -2.6) Å.", "barrier for exchange with a surface atom": "On the corrected potential the Cu atom that is pushed out ends 3.7 Å from where the adatom was."}, "sites_and_saddles_in_r²SCAN+rVV10": {"lowest site": {"place": "a fourfold hollow", "nearest_neighbours_A": "4 Cu at 2.45", "height_over_the_clean_slab's_outermost_atom_A": 1.58, "most_displaced_atom_of_the_slab": "Cu, by 0.10 Å", "adatom's_Bader_charge_e": 0.68, "adatom's_Hirshfeld_moment_muB": 1.3, "cell's_moment_muB": 1.71, "change_in_the_work_function_eV": -0.62, "atoms_around_the_adatom_A": "Ta 0.00 0.00 0.00; Cu -1.34 -1.34 -1.55; Cu -1.34 1.34 -1.55; Cu 1.34 -1.34 -1.55; Cu 1.34 1.34 -1.55; Cu 0.00 0.00 -3.24; Cu -2.56 0.00 -3.28; Cu 0.00 -2.56 -3.28; Cu 0.00 2.56 -3.28; Cu 2.56 0.00 -3.28"}, "saddle of the hop": {"energy_over_the_lowest_site_eV": 0.721, "place": "a bridge", "nearest_neighbours_A": "2 Cu at 2.32", "height_over_the_clean_slab's_outermost_atom_A": 1.53, "most_displaced_atom_of_the_slab": "Cu, by 0.34 Å", "adatom's_Bader_charge_e": 0.69, "adatom's_Hirshfeld_moment_muB": 1.63, "cell's_moment_muB": 2.0, "change_in_the_work_function_eV": -0.46, "adatom's_rough_share_of_the_motion_along_the_path": 0.91, "atoms_around_the_adatom_A": "Ta 0.00 0.00 0.00; Cu -1.57 0.00 -1.71; Cu 1.57 0.00 -1.71; Cu -1.26 -2.43 -1.40; Cu -1.25 2.43 -1.40; Cu 1.26 -2.43 -1.40; Cu 1.26 2.43 -1.40; Cu 0.00 -1.27 -3.22; Cu 0.00 1.27 -3.22"}, "saddle of the exchange": {"energy_over_the_lowest_site_eV": 0.402, "nearest_neighbours_A": "2 Cu at 2.39, 1 Cu at 2.40, 1 Cu at 2.55, 1 Cu at 2.66", "height_over_the_clean_slab's_outermost_atom_A": 1.05, "most_displaced_atom_of_the_slab": "Cu, by 1.21 Å, with its neighbours 2 Cu at 2.26, 1 Ta at 2.40, 1 Cu at 2.41 Å", "adatom's_Bader_charge_e": 0.86, "adatom's_Hirshfeld_moment_muB": 0.81, "cell's_moment_muB": 1.1, "change_in_the_work_function_eV": -0.19, "adatom's_rough_share_of_the_motion_along_the_path": 0.28, "atoms_around_the_adatom_A": "Ta 0.00 0.00 0.00; Cu 1.87 -1.05 -1.05; Cu -1.05 1.87 -1.05; Cu -1.67 -1.67 -0.45; Cu 1.66 1.66 -0.99; Cu 0.33 0.33 -2.62; Cu -2.17 0.32 -2.63; Cu 0.32 -2.17 -2.63; Cu -0.81 -3.68 -1.01; Cu -3.68 -0.81 -1.01; Cu 0.37 2.91 -2.76; Cu 2.91 0.37 -2.76; Cu -3.51 1.68 -1.04; Cu 1.68 -3.51 -1.04; Cu -2.21 -2.21 -2.73"}, "end of the exchange": {"energy_over_the_lowest_site_eV": -1.506, "nearest_neighbours_A": "1 Cu at 2.50, 2 Cu at 2.59, 1 Cu at 2.60, 2 Cu at 2.61, 1 Cu at 2.64, 2 Cu at 2.65", "height_over_the_clean_slab's_outermost_atom_A": 0.19, "most_displaced_atom_of_the_slab": "Cu, by 2.57 Å, with its neighbours 1 Cu at 2.40, 2 Cu at 2.45, 1 Ta at 2.50 Å", "place": "in the place of the atom that it pushed out", "adatom's_Bader_charge_e": 1.11, "adatom's_Hirshfeld_moment_muB": 0.0, "change_in_the_work_function_eV": -0.12, "atoms_around_the_adatom_A": "Ta 0.00 0.00 0.00; Cu -1.42 -1.42 1.50; Cu 2.58 -0.05 -0.20; Cu -0.05 2.58 -0.20; Cu 1.24 1.24 -1.92; Cu 1.23 -1.33 -1.88; Cu -1.33 1.23 -1.88; Cu -1.31 -1.31 -1.88; Cu -0.05 -2.65 -0.12; Cu -2.65 -0.05 -0.12; Cu 2.46 2.46 -0.17; Cu 2.48 -2.57 -0.16; Cu -2.58 2.48 -0.16; Cu -0.04 -0.04 -3.63; Cu -2.63 -2.63 -0.18"}}, "clean_surface": {"work_function_eV": {"r²SCAN+rVV10": 4.57, "PBEsol": 4.61, "RPBE": 4.29}, "top_layer's_d_band_centre_from_the_Fermi_level_eV": {"r²SCAN+rVV10": {"Cu": -2.47}}}, "free_atom": {"moment_muB": {"r²SCAN+rVV10": 3.0, "PBEsol": 3.0, "RPBE": 3.0}}, "notes_on_the_results": {"doubts": ["The methods give the adatom unlike spins at its lowest site, with 1.3 μB in r²SCAN+rVV10, 0.0 μB in PBEsol and 1.1 μB in RPBE."]}, "run_times": ["r²SCAN+rVV10 relaxation of a bulk metal in the DFT code (1 atoms): 8 s on 8 vCPUs (AMD EPYC).", "r²SCAN+rVV10 relaxation of a clean slab (80 atoms): 384 s on 16 vCPUs (AMD EPYC).", "search for sites and paths on the learned potential PET-MAD-S v1.6.0 (81 atoms): 239 s on 8 vCPUs (AMD EPYC).", "r²SCAN+rVV10 single points that steer the search in the DFT code, 4 runs (81 atoms): 101 to 447 s each on 16 vCPUs (AMD EPYC, Intel Xeon).", "search for sites and paths on the learned potential PET-MAD-S v1.6.0, corrected to the DFT points so far, 2 runs (81 atoms): 244 to 317 s each on 8 vCPUs (Intel Xeon).", "r²SCAN+rVV10 points that settle a minimum, and its search for lower states, in the DFT code, 2 runs (81 atoms): 495 to 963 s each on 16 vCPUs (AMD EPYC, Intel Xeon).", "r²SCAN+rVV10 points that settle a saddle, and its search for lower states, in the DFT code, 2 runs (81 atoms): 695 to 1,911 s each on 16 vCPUs (AMD EPYC, Intel Xeon).", "r²SCAN+rVV10 single point of a clean slab, with the search for lower states, in the DFT code (80 atoms): 401 s on 16 vCPUs (AMD EPYC).", "r²SCAN+rVV10 states of a free atom in the DFT code (1 atoms): 49 s on 8 vCPUs (AMD EPYC).", "r²SCAN+rVV10 single points for the adatom's vibrations in the DFT code, 2 runs (81 atoms): 612 to 1,187 s each on 16 vCPUs (AMD EPYC, Intel Xeon).", "PBEsol relaxation of a bulk metal in the DFT code (1 atoms): 7 s on 8 vCPUs (AMD EPYC).", "PBEsol relaxation of a clean slab, 2 runs (80 atoms): 16 to 204 s each on 16 vCPUs (AMD EPYC).", "PBEsol single point of a clean slab, with the search for lower states, in the DFT code (80 atoms): 272 s on 16 vCPUs (AMD EPYC).", "PBEsol states of a free atom in the DFT code (1 atoms): 16 s on 8 vCPUs (AMD EPYC).", "PBEsol points that settle a minimum, and its search for lower states, in the DFT code (81 atoms): 1,195 s on 16 vCPUs (Intel Xeon).", "PBEsol points that settle a saddle, and its search for lower states, in the DFT code, 2 runs (81 atoms): 470 to 1,080 s each on 16 vCPUs (AMD EPYC, Intel Xeon).", "RPBE relaxation of a bulk metal in the DFT code (1 atoms): 6 s on 8 vCPUs (AMD EPYC).", "RPBE relaxation of a clean slab, 2 runs (80 atoms): 18 to 228 s each on 16 vCPUs (AMD EPYC).", "RPBE single point of a clean slab, with the search for lower states, in the DFT code (80 atoms): 239 s on 16 vCPUs (AMD EPYC).", "RPBE states of a free atom in the DFT code (1 atoms): 17 s on 8 vCPUs (AMD EPYC).", "RPBE points that settle a minimum, and its search for lower states, in the DFT code (81 atoms): 442 s on 16 vCPUs (AMD EPYC).", "RPBE points that settle a saddle, and its search for lower states, in the DFT code, 2 runs (81 atoms): 543 to 606 s each on 16 vCPUs (AMD EPYC)."]}